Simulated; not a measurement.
{"formula": "CsNpPo2", "space_group": "P6_3/mmc", "property": "magnetic ground state among collinear orders", "method": {"name": "r²SCAN+rVV10", "program": "dft", "known_error": "On compounds of Ce, Yb and the actinides in our tests, it told rightly whether a magnet has a net moment or is an antiferromagnet in 29 of 41, and gave moments to 30 of 43 that have no magnetic order. Its competing phases and elements may have used any of our builds. Put on one zero, their energies agreed within 0.13 meV per atom in nine of ten, but about one magnetic run in fifty ended in another state."}, "notes": ["The moments are spins alone, and a site's is that within a sphere whose radius is about 0.4 of its atom's shortest bond.", "Nearly all the compounds of Po from which the hull is built are copies of like elements' compounds, so a missing competing phase is likelier than usual.", "A partly filled 5f shell has several states in r²SCAN, and a calculation can end in one that is up to 0.1 eV per atom above the lowest, with another gap and another ranking of the magnetic orders.", "The moments on neptunium are the spins alone, without the orbital moment, which opposes the spin and is usually as large or larger. The real moments on neptunium, and their order, may be quite different, or they may vanish.", "The ground state leaves out spin–orbit coupling, which may narrow or close its gap.", "With moments on an open 5f shell, the gap in r²SCAN+rVV10 was typically one to two thirds of HSE06's in our tests, both without spin–orbit coupling, which may narrow them."], "caution": "Some of these results are doubtful; see the notes after them.", "values": {"magnetic_order": "antiferromagnetic", "kind_of_order_is_decided_in_this_method": true, "net_moment_μB_per_formula_unit": 0.0, "site_moments_μB": {"Np": [3.9, -3.9], "Po": [0.05, -0.05, 0.02, -0.02]}}, "structure": {"cell": {"a": 4.725, "c": 18.031}, "sites": [["Cs", "2c", "1/3", "2/3", 0.25], ["Np", "2a", 0, 0, 0], ["Po", "4f", "1/3", "2/3", 0.5993]], "relaxed_in": "r²SCAN+rVV10", "starting_structure": "a guess, made by putting other elements into another crystal's structure, with its cell estimated from like compounds, by learned potentials and a fit to DFT's volumes"}, "ground_state": {"method": "r²SCAN+rVV10", "program": "dft", "energy_above_hull_meV_per_atom": 0}, "notes_on_the_results": {"notes": ["By their coarse meshes of k-points, the list's energies can be several meV off.", "Four compounds that might be among its lowest competing phases went uncalculated, so the energy above the hull may be too low.", "Spins are opposed in 1/3 of the Np–Np pairs at 4.73 Å. The spins form (100) layers 4.1 Å apart, two up and two down.", "This is the lowest state found from seven collinear starts. The list's distances and energies, per Np, are from rougher runs with fewer k-points, on the structure relaxed from parallel spins. With the two compared states relaxed and with the full k-points, this state lies 3.0 meV per Np below parallel spins. The list leaves out further states, from +204 up.", "A further run with spin–orbit coupling didn't finish."]}}